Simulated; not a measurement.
{"formula": "Sr2Rh5As4", "space_group": "Fmmm", "property": "orbital make-up of the electronic states", "method": {"name": "r²SCAN, with Löwdin's projections of the states", "program": "our DFT code", "known_error": "In our tests on 61 crystals, our DFT code and VASP agreed within 0.05 eV on a centre and 1 point on a share nine times in ten, but another choice of orbitals often changes a share by 10 to 60% of itself, and typically moves a centre by 0.1 eV, or by 0.3 for an early metal's d and 0.7 for a metal's p."}, "notes": ["Our DFT code projects the states on free atoms' orbitals, made orthogonal by Löwdin's method, and our own script averages over energy, so counts and shares are approximate.", "A shell's centre is the mean energy of the middle 80% of its filled states, over all its element's atoms, and its marks are the means around their 10% and 90% points. Its count includes its share of the bonds, so a formally empty shell has one too.", "Energies are from the Fermi level, and states are counted down to −12 eV, or −17 for As 4s and As 4p. A shell may have gaps between its marks, so its centre is a mean and needn't be a level. Weight in a distant band can pull a mark far out, and the centre too.", "Densities of states are of both spins, and are converged to about 5%, except beside narrow peaks and in dips. Those at the Fermi level are averaged over about 0.1 eV, so beside a steep edge they take in its tail.", "The rest of the states lies in shells that aren't named, such as most elements' outer s, or in no orbital, as between the atoms. Most metals' empty p shells aren't projected on, so their neighbours' counts and shares take in part of that weight.", "The empty d shell of Sr is projected on for the shares, and not for the counts.", "The d shell of Sr is wide enough to take in part of the neighbours' states, so its weight at the Fermi level can be too high."], "values": {"filled_shells": {"Rh 4d": {"electrons_per_atom": 8.3, "centre_eV": -2.88, "lower_mark_eV": -5.3, "upper_mark_eV": -1.2}, "As 4s": {"electrons_per_atom": 1.6, "centre_eV": -12.17, "lower_mark_eV": -13.0, "upper_mark_eV": -7.1}, "As 4p": {"electrons_per_atom": 3.6, "centre_eV": -4.49, "lower_mark_eV": -6.4, "upper_mark_eV": -1.1}}, "states_at_the_fermi_level_per_eV_per_atom": 0.48, "mean_states_per_eV_per_atom_in_ranges_from_the_fermi_level": {"−1.5 to 0 eV": 0.52, "−0.3 to 0 eV": 0.38, "0 to 0.3 eV": 0.59, "0 to 1.5 eV": 0.51}, "shares_at_the_fermi_level_percent": {"Rh 4d": 51, "As 4p": 29, "Sr 4d": 9, "As 4s": 2, "the rest": 9}, "states_at_the_fermi_level_per_eV_per_atom_of_its_element": {"Sr 4d": 0.25, "Rh 4d": 0.54, "As 4s": 0.024, "As 4p": 0.38}}, "structure": {"cell": {"a": 5.641, "b": 10.253, "c": 14.544}, "sites": [["Sr", "8i", 0, 0, 0.3668], ["Rh", "4a", 0, 0, 0], ["Rh", "8e", 0.25, 0.25, 0], ["Rh", "8f", 0.25, 0.25, 0.25], ["As", "16m", 0, 0.1627, 0.1263]], "relaxed_in": "r²SCAN", "starting_structure": "a calculated one from the Alexandria database"}, "ground_state": {"method": "r²SCAN", "program": "our DFT code", "energy_above_hull_meV_per_atom": 71, "magnetic_order": "none"}, "notes_on_the_results": {"notes": ["Within 1.5 eV of the Fermi level the density of states, per eV and atom and averaged over about 0.1 eV, is highest (1.11) at the lower end of that range. Within 1.5 eV of the Fermi level it is lowest (0.33) at +1.10 eV."]}, "run_times": {"this_property": ["Our DFT code, r²SCAN single point with density of states, 2 runs (11 atoms, 8×8×8 k-mesh, 14×14×14 k-mesh for the density of states): 46 to 47 s each on 16 vCPUs (AMD EPYC).", "Of these, the runs added for the analysis of the shells (methods run: r²SCAN) used 13 vCPU-minutes.", "Of these, the runs added for the analysis of the Fermi level (methods run: r²SCAN) used 12 vCPU-minutes.", "A calculation may also rest on runs that weren't added for it."]}}